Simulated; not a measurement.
{"formula": "GdTaO4", "space_group": "Cmc2_1", "property": "lattice thermal conductivity", "of": {"temperature_K": 300}, "method": {"name": "harmonic phonons by finite displacements in r²SCAN", "program": "Our DFT code for the forces and phonopy 4.13 for the interpolation, with our own scripts for the force constants and sums", "known_error": "In our tests of r²SCAN, 11 of 136 crystals with a measured structure had an imaginary mode, and in 7 crystals whose lowest mode was at 20i to 73i cm⁻¹, VASP's lay within 9 cm⁻¹ of it."}, "notes": ["Wavevectors q are in the reciprocal axes of the conventional cell.", "The values leave out spin–orbit coupling.", "The remaining notes are on the crystal's structure and ground state.", "In a wide-gap oxide of Ti, V, Nb, Ta, Mo or W, the gap in r²SCAN is typically 0 to 15% below the measured edge of absorption, by our tests.", "r²SCAN can choose the wrong magnetic order, or give one to a crystal that really has none."], "values": {"conductivity_W_per_m_K": null}, "structure": {"cell": {"a": 3.88, "b": 14.958, "c": 5.468}, "sites": [["Gd", "4a", 0, 0.1865, 0], ["Ta", "4a", 0, 0.4152, 0.0564], ["O", "4a", 0, 0.0949, 0.6039], ["O", "4a", 0, 0.2995, 0.2739], ["O", "4a", 0, 0.3341, 0.7835], ["O", "4a", 0, 0.473, 0.398]], "relaxed_in": "r²SCAN", "starting_structure": "a calculated one from the Alexandria database"}, "ground_state": {"method": "r²SCAN", "program": "our DFT code", "energy_above_hull_meV_per_atom": 70, "magnetic_order": "antiferromagnetic"}, "notes_on_the_results": {"notes": ["No conductivity was calculated, since the Boltzmann equation needs every phonon to be real.", "There are imaginary modes at 2 of the 6 wavevectors that were calculated. The lowest calculated mode is 83i cm⁻¹ at q = (1/2, 1/2, 0). It has 83% of its kinetic energy on O and 14% on Gd. O moves furthest. So the crystal would distort at 0 K, unless zero-point motion prevents it. Heat can make such a structure stable, which harmonic phonons can't show.", "The remaining notes are on the crystal's structure and ground state.", "The crystal lies 70 meV per atom above another structure of this formula, one from the Materials Project in space group P2/c."]}, "run_times": {"this_property": ["Our DFT code, r²SCAN single point (12 atoms, 96 k-points, spin-polarised): 33 s on 4 vCPUs (AMD EPYC).", "Our DFT code, r²SCAN single point, 96 runs (spin-polarised): from 11 s (12 atoms, 96 k-points) to 45 s (24 atoms, 48 k-points) on 16 vCPUs (AMD EPYC), summing to 41 min.", "Our DFT code, PBEsol single point (12 atoms, 60 k-points, spin-polarised): 15 s on 4 vCPUs (AMD EPYC).", "Our DFT code, PBEsol single point (12 atoms, 288 k-points, spin-polarised): 17 s on 16 vCPUs (AMD EPYC).", "Our DFT code, PBEsol relaxation (12 atoms, 60 k-points, spin-polarised, 8 steps): 26 s on 4 vCPUs (AMD EPYC).", "Our DFT code, PBEsol single point with band energies, 3 runs (12 atoms, 288 k-points, spin-polarised): from 17 s (bands at 30 k-points) to 26 s (bands at 134 k-points) on 16 vCPUs (AMD EPYC), summing to 62 s.", "Our DFT code, PBEsol DFPT permittivity and Born charges with their ground state (12 atoms, 60 k-points, further k-points of its own for the field's response, spin-polarised): 40 s on 16 vCPUs (AMD EPYC).", "phonopy, phonon spectrum and thermal properties from given force constants (12 atoms): 8 s on 4 vCPUs (Intel Xeon).", "phonopy, phonon density of states from given force constants (12 atoms): 4 s on 4 vCPUs (Intel Xeon).", "Together these used 12 vCPU-hours."]}}